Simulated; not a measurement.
{"formula": "BaPt2P", "space_group": "I4_1/amd", "property": "surface energy and work function", "of": {"face": "(0 0 1)", "termination": "half a plane of Pt, with BaP at 1.90 Å beneath it as cut"}, "method": {"name": "r²SCAN+rVV10 on a slab", "program": "dft", "known_error": "In our r²SCAN tests, work functions were 0.2 eV too low on average and up to 0.7 (37 faces of 16 crystals), and five elements' mean surface energies within 21% of measurement; compounds' are untested."}, "notes": ["The surface stress is rough: in our test on one face of a metal, it went from 0.8 to 1.9 N/m with the mesh and the thickness.", "The cut leaves half of one plane on each side, and a face that ends in a whole plane can have very different values.", "The cut breaks 14.7 Ba–Pt (3.48 Å), 7.3 Pt–P (2.30 Å) and 7.3 Pt–Pt (2.61 Å) bonds per nm², for the two new faces together.", "The slab is bare and stoichiometric. A learned potential (PET-OMat) chose its cut and starting positions, from which r²SCAN+rVV10 relaxed it. A reconstruction may have been missed, and no other thickness was tried.", "The values leave out spin–orbit coupling."], "caution": "Some of these results are doubtful; see the notes after them.", "values": {"surface_energy_J_per_m2": 1.13, "work_function_eV": 1.86, "tensile_surface_stress_averaged_over_directions_N_per_m": -1.2, "outer_atoms_move_out_from_slab_middle_A": {"Pt": -2.8}}, "structure": {"origin_choice": 2, "cell": {"a": 5.219, "c": 15.178}, "sites": [["Ba", "4a", 0, 0.75, 0.125], ["Pt", "8d", 0, 0, 0.5], ["P", "4b", 0, 0.25, 0.375]], "relaxed_in": "r²SCAN+rVV10", "starting_structure": "a calculated one from the Alexandria database", "slab": {"atoms": 16, "thickness_A": 15.2, "surface_cell": {"a": 5.22, "b": 5.22, "gamma": 90.0}}}, "ground_state": {"method": "r²SCAN+rVV10", "program": "dft", "energy_above_hull_meV_per_atom": 22, "magnetic_order": "none"}, "notes_on_the_results": {"notes": ["Relaxing forms new Pt–P bonds of 2.27 Å in place of severed ones.", "It moves Pt atoms by up to 3.0 Å, so the values are of a face that has rearranged, and may no longer end as it was cut."]}, "run_times": {"this_property": ["The learned potential PET-OMat, first guess at the structure, which DFT may not use (8 atoms): 13 s on 4 vCPUs (AMD EPYC).", "The learned potential PET-OMat, screening and relaxations of candidate slabs, 3 runs (at most 112 atoms): from 42 s (1 face) to 7.2 min (12 faces) on 16 vCPUs, summing to 8.6 min.", "r²SCAN+rVV10 relaxation in a fixed cell, 5 runs (cell with vacuum): from 38 s (16 atoms, 49 k-points, 7 steps) to 2.9 min (48 atoms, 20 k-points, 8 steps) on 16 vCPUs (Intel Xeon), summing to 8.7 min.", "r²SCAN+rVV10 single point, 9 runs: from 23 s (16 atoms, 121 k-points, cell with vacuum) to 3.0 min (48 atoms, 42 k-points, cell with vacuum) on 16 vCPUs (Intel Xeon), summing to 14 min.", "Together these used 8.3 vCPU-hours.", "These runs were for 5 cuts of its faces together."]}}